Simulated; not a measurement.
{"formula": "Th2RuPt3Si4", "space_group": "P-4m2", "property": "electric field gradients and quadrupole couplings", "method": {"name": "r²SCAN", "program": "dft", "known_error": "These runs use's own PAW data, which differ from the ground state's."}, "notes": ["The gradients are for atoms at rest. Vzz is the tensor's principal value of largest size. A coupling is the size of eQVzz/h, for the isotope's tabulated quadrupole moment Q (Stone, IAEA, INDC(NDS)-0833, 2021). A site's number counts its element's sites in the structure's order.", "Spin–orbit coupling is left out, which can move the gradients at and beside Th and Pt. In our tests it moved some heavy elements' by next to nothing, and Bi's in Bi₂Se₃ by over half."], "caution": "Some of these results are doubtful; see the notes after them.", "values": {"sites": {"Th": {"Vzz_1e21_V_per_m2": 12.6, "asymmetry": 0.21, "isotope": "229Th", "quadrupole_coupling_size_MHz": 945, "highest_NQR_line_MHz": 281}, "Ru": {"Vzz_1e21_V_per_m2": -13.2, "asymmetry": 0.0, "isotope": "101Ru", "quadrupole_coupling_size_MHz": 147, "highest_NQR_line_MHz": 44.2}, "Pt1": {"Vzz_1e21_V_per_m2": -18.7, "asymmetry": 0.0, "Vzz_axis": "along c"}, "Pt2": {"Vzz_1e21_V_per_m2": 3.02, "asymmetry": 0.47, "Vzz_axis": "along c (towards a neighbouring Si)"}, "Si1": {"Vzz_1e21_V_per_m2": -2.85, "asymmetry": 0.0}, "Si2": {"Vzz_1e21_V_per_m2": -2.86, "asymmetry": 0.0}, "Si3": {"Vzz_1e21_V_per_m2": 1.07, "asymmetry": 0.85}}}, "structure": {"cell": {"a": 4.198, "c": 9.996}, "sites": [["Th", "2g", 0, 0.5, 0.2486], ["Ru", "1a", 0, 0, 0], ["Pt", "1b", 0.5, 0.5, 0], ["Pt", "2g", 0, 0.5, 0.6218], ["Si", "1c", 0.5, 0.5, 0.5], ["Si", "1d", 0, 0, 0.5], ["Si", "2g", 0, 0.5, 0.8691]], "relaxed_in": "r²SCAN", "starting_structure": "a calculated one from the Alexandria database"}, "ground_state": {"method": "r²SCAN", "program": "dft", "energy_above_hull_meV_per_atom": 0, "magnetic_order": "none"}, "notes_on_the_results": {"notes": ["At Pt2, a coarser mesh of k-points changes the gradient by 7%.", "By Löwdin's projections in the DFT code, Pt1's d orbitals hold 8.84 electrons, and dxy + dx²−y² − (dxz + dyz)/2 − dz² is −0.07, with z along the axis of Vzz; Pt2's d orbitals hold 8.87 electrons, and dxy + dx²−y² − (dxz + dyz)/2 − dz² is −0.05, with z along the axis of Vzz. These counts move charge from anions to cations, so they compare only between sites with like neighbours, and to about 0.03 electron. A positive imbalance makes Vzz more positive, but uneven p orbitals, which aren't counted, often outweigh it.", "The gradient at Pt1 and Pt2 is what is left of large parts that cancel.", "At Th, Ru, Si1, Si2 and Si3, a coarser mesh of k-points may change the gradient by up to a quarter, or by 0.04 × 10²¹ V/m² where it is small.", "We haven't compared a gradient at Th, Pt1 and Pt2 with measurement, so the known error doesn't cover it.", "Where the asymmetry is near 1, Vzz's sign and axis say little."]}, "run_times": {"this_property": ["r²SCAN single point with electric field gradients (10 atoms, 2,250 k-points): 3.1 min on 4 vCPUs (Intel Xeon).", "r²SCAN single point with electric field gradients on a coarser k-mesh as a check (10 atoms, 1,024 k-points): 1.9 min on 4 vCPUs (Intel Xeon).", "r²SCAN single point (10 atoms, 486 k-points): 41 s on 4 vCPUs (Intel Xeon).", "Together these used 23 vCPU-minutes."]}}